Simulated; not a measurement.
{"formula": "CaAu10Sn", "space_group": "Pmmm", "property": "Bader charges", "method": {"name": "r²SCAN, with Bader's analysis of the density", "program": "our DFT code", "known_error": "In our tests on over 100 crystals, our DFT code's and VASP's mean charges of an element differed by 0.01 e in the median, and by about 0.3 e at most, in perchlorates, where our DFT code's match a calculation with all the electrons."}, "notes": ["Sites are numbered by element in the order of the structure's list, and are given only where an element's atoms differ by 0.05 e or more.", "A Bader charge is not an oxidation state: in a salt it's usually smaller, and in an alloy it also counts how the atoms share the space.", "Our own script averages the atoms' charges, and gives any maximum of the density on a bond between two like atoms of a non-metal or metalloid to those atoms.", "Electrons between the atoms, as in an electride, count as an atom's unless the density has a maximum there.", "The values leave out spin–orbit coupling."], "values": {"mean_charges_e": {"Ca": 1.54, "Au": -0.22, "Sn": 0.69}, "charges_of_unlike_sites_e": {"Au1": -0.14, "Au2": -0.23, "Au3": -0.24, "Au4": -0.3, "Au5": -0.2}, "mean_basin_volumes_Å3": {"Ca": 14.8, "Au": 20.8, "Sn": 24.9}}, "structure": {"cell": {"a": 4.656, "b": 5.589, "c": 9.522}, "sites": [["Ca", "1a", 0, 0, 0], ["Au", "1d", 0.5, 0, 0.5], ["Au", "1f", 0.5, 0.5, 0], ["Au", "2q", 0, 0, 0.3358], ["Au", "2r", 0, 0.5, 0.1735], ["Au", "4v", 0.5, 0.2453, 0.2444], ["Sn", "1g", 0, 0.5, 0.5]], "relaxed_in": "r²SCAN", "starting_structure": "a calculated one from the Alexandria database"}, "ground_state": {"method": "r²SCAN", "program": "our DFT code", "energy_above_hull_meV_per_atom": 76, "magnetic_order": "none"}, "run_times": {"this_property": ["Our DFT code, r²SCAN single point with Bader charges (12 atoms, 378 k-points): 20 s on 16 vCPUs (Intel Xeon)."]}}